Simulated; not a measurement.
{"formula": "Cs", "space_group": "Im-3m", "property": "relaxed structure and ground state", "method": {"name": "optB88-vdW", "program": "VASP 6.6.1", "in_general": "The crystal is relaxed with density functional theory in VASP, a plane-wave PAW code, using optB88-vdW, a nonlocal van der Waals functional, with spin. DFT starts from a learned potential's guess (PET-MAD or PET-OMat) where that lies near the starting structure, and from the starting structure too where the guess goes far. A few collinear magnetic orders are tried wherever a moment survives, and the relaxation keeps the starting symmetry unless such an order lowers it. All this is at 0 K, for perfectly ordered crystals, without zero-point energy, spin–orbit coupling or a Hubbard U. VASP gives the energies, forces and stresses, and our own optimiser moves the atoms and the cell, with the stress corrected for the finite cutoff."}, "structure": {"cell": {"a": 5.901}, "sites": [["Cs", "2a", 0, 0, 0]], "relaxed_in": "optB88-vdW", "starting_structure": "a measured one from the Crystallography Open Database", "before_relaxation": {"space_group": "Im-3m", "cell": {"a": 6.067}, "sites": [["Cs", "2a", 0, 0, 0]]}}, "values": {"volume_Å3_per_atom": 102.76, "density_g_per_cm3": 2.15, "formation_energy_eV_per_atom": 0.0, "band_gap_eV": 0.0, "magnetic_order": "none"}, "measured": ["Measured at 78 K: a = 6.067 Å (Barrett, Acta Crystallographica, 1956; COD 9011011). The relaxed volume is 8.0% smaller."], "notes_on_the_results": {"notes": ["Relaxed Cs: space group Im-3m, 1 atom in the primitive cell, 102.76 Å³ per atom, 2.15 g/cm³", "Neighbours: Cs has 8 Cs at 5.11 Å [cube].", "Formation energy: 0.000 eV per atom, from bcc Cs (space group Im-3m).", "Magnetism: no moments survive from a start with parallel spins.", "Band gap (optB88-vdW): none, so it is a metal. The density of states at the Fermi level, averaged over about 0.1 eV, is 1.39 per eV per atom."]}, "run_times": {"this_calculation": ["VASP, optB88-vdW single point (1 atom, 32 k-points, spin-polarised, light settings): 11 s on 16 vCPUs (AMD EPYC).", "The learned potential PET-OMat, finite-difference Hessian to precondition DFT's relaxation, 2 runs (1 atom): 7 s each on 4 vCPUs (AMD EPYC).", "VASP, optB88-vdW relaxation, 2 runs (1 atom): 53 s (11×11×11 k-mesh, 3 steps) and 70 s (8×8×8 k-mesh, 5 steps) on 16 vCPUs.", "VASP, optB88-vdW single point with band energies (1 atom, 8×8×8 k-mesh, bands at 68 k-points): 35 s on 16 vCPUs (Intel Xeon).", "Together these used 46 vCPU-minutes."]}}